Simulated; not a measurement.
{"formula": "Ti5S8", "space_group": "C2/m", "property": "band gap", "method": {"name": "HSE06, without phonons or spin–orbit coupling", "program": "dft", "known_error": "We have no test on such magnets, and in our tests on 44 magnetic insulators of 3d metals HSE06 missed the measured gap by 0.7 eV on average."}, "notes": ["Whether the gap is direct is judged in the zone of the magnetic cell, which is twice as large as the crystal's primitive cell and folds its bands.", "HSE06 can hold up moments and open a false gap in a compound that is really a metal, as many with one d electron or a mixed valence are."], "caution": "Some of these results are doubtful; see the notes after them.", "values": {"band_gap_eV": 0.19, "gap_type": "indirect", "least_direct_gap_eV": 0.38, "sizes_of_the_largest_moments_within_atomic_spheres_μB": {"Ti": 0.52}}, "structure": {"cell": {"a": 11.538, "b": 6.882, "c": 8.232, "beta": 133.81}, "sites": [["Ti", "2a", 0, 0, 0], ["Ti", "4h", 0, 0.2644, 0.5], ["Ti", "4i", 0.2559, 0, 0.0108], ["S", "4i", 0.0352, 0, 0.3304], ["S", "4i", 0.4587, 0, 0.6671], ["S", "8j", 0.2082, 0.2491, 0.1697]], "relaxed_in": "r²SCAN", "starting_structure": "a calculated one from the Materials Project"}, "ground_state": {"method": "r²SCAN", "program": "dft", "energy_above_hull_meV_per_atom": 2, "band_gap_eV": 0.0, "magnetic_order": "antiferromagnetic", "kind_of_order_is_decided_in_this_method": false}, "notes_on_the_results": {"notes": ["HSE06's run for the gap ends with other moments than the ground state's: the net moment per formula unit goes from 0.00 to 1.00 μB and the moment on one Ti goes from 0.09 to 0.52 μB.", "The remaining notes are on the crystal's structure and ground state.", "Learned potentials relaxed some other structures of this formula and put them higher, and DFT didn't calculate them, so one may still be lower.", "The magnetic order is undecided, since the lowest states are too close to rank with confidence. Only some starts reach its moments, and DFT often gives such a metal moments that the real one lacks, so this one's may not be real."]}, "run_times": {"this_property": ["HSE06 single point with band energies, 2 runs (26 atoms, 36 k-points, spin-polarised): 38 min (bands at 5 k-points) and 47 min (bands at 9 k-points) on 32 vCPUs (AMD EPYC).", "PBEsol+U single point, 2 runs (26 atoms, 9 k-points, spin-polarised): 19 to 73 s each on 4 vCPUs (AMD EPYC).", "PBEsol+U search for the lowest filling of the orbitals (26 atoms, 9 k-points, spin-polarised, light settings): 10 min on 4 vCPUs (AMD EPYC).", "HSE06 single point with band energies, with its SCF unconverged, 2 runs (26 atoms, 36 k-points, bands at 9 k-points, spin-polarised): 2.7 to 3.5 min each on 32 vCPUs (AMD EPYC).", "Together these used 49 vCPU-hours."]}}